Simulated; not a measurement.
{"formula": "SrLaAlO4", "space_group": "I4mm", "property": "orbital make-up of the electronic states", "method": {"name": "r²SCAN, with Löwdin's projections of the states", "program": "our DFT code", "known_error": "In our tests on 61 crystals, our DFT code and VASP agreed within 0.05 eV on a centre and 1 point on a share nine times in ten, but another choice of orbitals often changes a share by 10 to 60% of itself, and typically moves a centre by 0.1 eV, or by 0.3 for an early metal's d and 0.7 for a metal's p."}, "notes": ["Our DFT code projects the states on free atoms' orbitals, made orthogonal by Löwdin's method, and our own script averages over energy, so counts and shares are approximate.", "A shell's centre is the mean energy of the middle 80% of its filled states, over all its element's atoms, and its marks are the means around their 10% and 90% points. Its count includes its share of the bonds, so a formally empty shell has one too.", "What a shell has below the lowest energy that is counted, as in the 2s bands of N, O and F, is left out, so its count can be short.", "Energies are from the valence-band top, and states are counted down to −12 eV. A shell may have gaps between its marks, so its centre is a mean and needn't be a level. Weight in a distant band can pull a mark far out, and the centre too.", "The shares of the highest filled and the lowest empty state are means over any states that are degenerate with them. Those within 0.3 eV can differ, since a flatter band nearby can outweigh that state.", "The rest of the states lies in shells that aren't named, such as most elements' outer s, or in no orbital, as between the atoms. Most metals' empty p shells aren't projected on, so their neighbours' counts and shares take in part of that weight.", "The empty d shell of Sr is projected on for the shares, and not for the counts.", "The d shells of Sr and La are wide enough to take in part of the neighbours' states, so their weight in the filled states can be too high.", "The f shell of La is empty in the free atom, so its count is mixed in from other states, and its weight in the filled states depends much on the projection.", "r²SCAN puts the empty f levels of La too low, so their share of the lowest empty states can be too high.", "The remaining notes are on the crystal's structure and ground state.", "The gap in r²SCAN is typically 20 to 30% too narrow, by our tests."], "values": {"filled_shells": {"La 5d": {"electrons_per_atom": 1.2, "centre_eV": -2.17, "lower_mark_eV": -3.9, "upper_mark_eV": -0.9}, "La 4f": {"electrons_per_atom": 0.2, "centre_eV": -1.38, "lower_mark_eV": -3.5, "upper_mark_eV": -0.4}, "Al 3p": {"electrons_per_atom": 0.6, "centre_eV": -3.46, "lower_mark_eV": -5.1, "upper_mark_eV": -1.7}, "O 2p": {"electrons_per_atom": 5.1, "centre_eV": -1.74, "lower_mark_eV": -4.0, "upper_mark_eV": -0.4}}, "shares_within_0.3_eV_of_the_valence_band_top_percent": {"O 2p": 93, "La 5d": 2, "Sr 4d": 1, "La 4f": 1, "the rest": 3}, "shares_within_0.3_eV_of_the_conduction_band_bottom_percent": {"La 5d": 56, "La 4f": 20, "Sr 4d": 17, "O 2p": 4, "the rest": 4}, "shares_of_the_highest_filled_state_percent": {"O 2p": 93, "La 5d": 2, "Sr 4d": 1, "the rest": 4}, "shares_of_the_lowest_empty_state_percent": {"La 5d": 57, "Sr 4d": 21, "La 4f": 15, "O 2p": 2, "the rest": 4}}, "structure": {"cell": {"a": 3.766, "c": 12.512}, "sites": [["Sr", "2a", 0, 0, 0], ["La", "2a", 0, 0, 0.2838], ["Al", "2a", 0, 0, 0.6365], ["O", "2a", 0, 0, 0.4795], ["O", "2a", 0, 0, 0.8028], ["O", "4b", 0, 0.5, 0.1461]], "relaxed_in": "r²SCAN", "starting_structure": "a calculated one from the Materials Project"}, "ground_state": {"method": "r²SCAN", "program": "our DFT code", "energy_above_hull_meV_per_atom": 5, "magnetic_order": "none"}, "notes_on_the_results": {"notes": ["The remaining notes are on the crystal's structure and ground state.", "The crystal lies 5 meV per atom above another structure of this formula, one from our own calculations in space group C2/m."]}, "run_times": {"this_property": ["Our DFT code, r²SCAN single point with density of states, 2 runs (7 atoms, 7×7×7 k-mesh, 15×15×15 k-mesh for the density of states): 13 to 15 s each on 16 vCPUs (AMD EPYC).", "Of these, the runs added for the analysis of the shells (methods run: r²SCAN) used 4.0 vCPU-minutes.", "Of these, the runs added for the analysis of the band edges (methods run: r²SCAN) used 3.5 vCPU-minutes.", "A calculation may also rest on runs that weren't added for it."]}}